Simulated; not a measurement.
{"series": "CH2CCHCCH2*, on the clean faces of conductors", "what_changes": "the face", "about": "These values are gathered from the members' own records, and the series may have further members that aren't given here. A pair of members is compared in the methods that have both. The methods disagree on it if two put it in opposite orders, each by more than any stated margin, and it's otherwise too close to tell if one is within that margin. Signs are counted likewise. A percentage is null where the mean size is within the margin. Agreement between methods doesn't show that they're right.", "quantities": [{"quantity": "the energy of 5 CH4(g) → CH2CCHCCH2* + 7.5 H2(g), in eV", "methods_and_checks": ["Plane-wave PAW DFT. rev-vdW-DF2 made the structures and vibrations, from starts that learned potentials proposed, and r²SCAN+rVV10, optB88-vdW and RPBE are single points on those structures. optB88-vdW is close kin to rev-vdW-DF2, so their agreement shows little, and RPBE has no dispersion, so it binds large fragments too weakly. A star marks what is adsorbed. Each fragment is alone in its cell on a clean face, where a film that grows is crowded and rough. Energies are electronic, with no zero-point energy unless they say so. Against 9 binding energies of H, O and small molecules on Ru, Rh and Ir, derived from measurements, the mean absolute error was 0.33 eV (29% of the mean size) in rev-vdW-DF2, 0.49 (43%) in r²SCAN+rVV10, 0.33 (29%) in optB88-vdW and 0.29 (25%) in RPBE. In rev-vdW-DF2, all of them were too strong. RPBE's error is mostly that of NH₃ and two alkanes, which it binds too weakly or not at all. In rev-vdW-DF2, 7 differences between them of over 0.2 eV (0.61 on average) were 25% off, and 100% had the right sign. So rev-vdW-DF2 missed our pass mark (0.2 eV and 25%, with differences under 50% off and 85% right in sign). Trends between faces are barely tested. No measured case had a halogen, a precursor or a large ligand, or was on Mo or a compound."], "members": [{"member": "Al₃Sc(111)", "rev-vdW-DF2": 5.45, "r²SCAN+rVV10": 6.09, "optB88-vdW": 5.36, "RPBE": 7.11}, {"member": "Mo(111)", "rev-vdW-DF2": 3.9, "r²SCAN+rVV10": 4.35, "optB88-vdW": 3.96, "RPBE": 5.62}, {"member": "NiAl(110)", "rev-vdW-DF2": 5.79, "r²SCAN+rVV10": 6.28, "optB88-vdW": 5.79, "RPBE": 7.62}, {"member": "NiSi(010)", "rev-vdW-DF2": 4.3, "r²SCAN+rVV10": 4.65, "optB88-vdW": 4.32, "RPBE": 6.05}, {"member": "NiSi(111)", "rev-vdW-DF2": 4.55, "r²SCAN+rVV10": 4.96, "optB88-vdW": 4.6, "RPBE": 6.19}, {"member": "PtSi(011)", "rev-vdW-DF2": 5.46, "r²SCAN+rVV10": 6.01, "optB88-vdW": 5.39, "RPBE": 6.88}, {"member": "RhAl(110)", "rev-vdW-DF2": 5.34, "r²SCAN+rVV10": 5.95, "optB88-vdW": 5.33, "RPBE": 7.2}, {"member": "ScSi(010)", "rev-vdW-DF2": 5.25, "r²SCAN+rVV10": 5.96, "optB88-vdW": 5.19, "RPBE": 7.02}, {"member": "η₂-CuAl(001)", "rev-vdW-DF2": 5.53, "r²SCAN+rVV10": 6.43, "optB88-vdW": 5.27, "RPBE": 7.0}, {"member": "θ-CuAl₂(001)", "rev-vdW-DF2": 5.14, "r²SCAN+rVV10": 5.88, "optB88-vdW": 4.96, "RPBE": 6.51}], "agreement": {"margin": 0.05, "all methods but RPBE": {"on_each_member's_sign": {"agree": 10, "disagree": 0}, "on_each_pair's_order": {"agree": 37, "disagree": 4, "too_close_to_tell": 4}}, "all methods": {"on_each_member's_sign": {"agree": 10, "disagree": 0}, "on_each_pair's_order": {"agree": 35, "disagree": 7, "too_close_to_tell": 3}}, "r²SCAN+rVV10 against rev-vdW-DF2": {"on_each_member's_sign": {"agree": 10, "disagree": 0}, "on_each_pair's_order": {"agree": 41, "disagree": 1, "too_close_to_tell": 3}, "mean_difference": 0.585, "mean_absolute_difference_as_percent_of_the_mean_size": 11.5, "mean_absolute_difference_in_changes_between_members_as_percent_of_their_mean_size": 29.1}, "optB88-vdW against rev-vdW-DF2": {"on_each_member's_sign": {"agree": 10, "disagree": 0}, "on_each_pair's_order": {"agree": 40, "disagree": 3, "too_close_to_tell": 2}, "mean_difference": -0.054, "mean_absolute_difference_as_percent_of_the_mean_size": 1.6, "mean_absolute_difference_in_changes_between_members_as_percent_of_their_mean_size": 17.0}, "RPBE against rev-vdW-DF2": {"on_each_member's_sign": {"agree": 10, "disagree": 0}, "on_each_pair's_order": {"agree": 38, "disagree": 5, "too_close_to_tell": 2}, "mean_difference": 1.65, "mean_absolute_difference_as_percent_of_the_mean_size": 32.5, "mean_absolute_difference_in_changes_between_members_as_percent_of_their_mean_size": 29.4}}}]}